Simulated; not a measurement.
{"formula": "MgSbF5", "space_group": "P2_1/c", "property": "relaxed structure and formation energy", "method": {"name": "r²SCAN", "program": "dft", "known_error": "On oxides and halides in our tests, it missed measured formation enthalpies by 0.07 eV per atom and volumes by 1% on average. Its competing phases and elements may have used any of our builds. Put on one zero, their energies agreed within 0.13 meV per atom in nine of ten, but about one magnetic run in fifty ended in another state."}, "notes": ["A learned potential took the relaxation's first steps, and DFT finished it. No distortion of lower symmetry was looked for, except any that an order of spins or orbitals brings, so the crystal may be unstable against one.", "The values with spin–orbit coupling rest on a further run, with no atom moved. All the others leave it out.", "The hull is built from a list of measured and predicted phases of these elements, in the same method. Most of those were relaxed by a learned potential and then loosely by DFT, which in a few left the potential's cell as it was.", "A label such as F1 counts that element's sites, in the structure's order.", "The formation energy is relative to hcp Mg, rhombohedral Sb and F₂ molecules.", "The relaxed crystal is itself among the listed phases, one from the Materials Project.", "The gap of a halide in r²SCAN is typically 25 to 35% too narrow, by our tests."], "structure": {"cell": {"a": 5.575, "b": 9.967, "c": 8.055, "beta": 121}, "sites": [["Mg", "4e", 0.0299, 0.0255, 0.3115], ["Sb", "4e", 0.4465, 0.723, 0.6707], ["F", "4e", 0.1354, 0.6031, 0.0347], ["F", "4e", 0.1929, 0.6748, 0.391], ["F", "4e", 0.2099, 0.5657, 0.6888], ["F", "4e", 0.3116, 0.0803, 0.8456], ["F", "4e", 0.3418, 0.1532, 0.4399]], "relaxed_in": "r²SCAN", "before_relaxation": {"source": "a calculated one from the Materials Project", "space_group": "P2_1/c", "cell": {"a": 5.677, "b": 10.151, "c": 8.064, "beta": 120.02}, "sites": [["Mg", "4e", 0.0267, 0.0261, 0.3109], ["Sb", "4e", 0.4384, 0.723, 0.669], ["F", "4e", 0.1355, 0.6027, 0.0332], ["F", "4e", 0.1974, 0.675, 0.3869], ["F", "4e", 0.1982, 0.5688, 0.6848], ["F", "4e", 0.317, 0.0781, 0.8363], ["F", "4e", 0.338, 0.154, 0.4371]]}}, "values": {"formation_energy_eV_per_atom": -3.022, "energy_above_hull_meV_per_atom": 39, "cohesive_energy_eV_per_atom": 4.26, "band_gap_eV": 4.71, "gap_is_direct": true, "least_direct_gap_eV": 4.71, "density_g_per_cm3": 4.17, "volume_Å3_per_atom": 13.7, "magnetic_order": "none", "formation_energy_with_spin_orbit_eV_per_atom": -3.015, "band_gap_with_spin_orbit_eV": 4.67, "least_direct_gap_with_spin_orbit_eV": 4.67, "dimensions_of_bonding": 3, "is_polar": false, "nearest_neighbours_Å": {"Mg–F": 1.96, "Sb–F": 2.01}, "neighbours": {"Mg": "6 F at 1.96 to 2.08 Å [MgF₆ octahedron, angles 74 to 101°]", "Sb": "6 F (5 at 2.01 to 2.29 and 1 at 2.81 Å) [1 more F at 2.96 Å]", "F1": "2 Mg at 2.03 and 2.04 Å (106° apart) and 1 Sb at 2.29 Å", "F2, F3 and F4": "1 Sb at 2.01 to 2.10 Å and 1 Mg at 1.96 to 2.08 Å", "F5": "1 Mg at 1.97 Å and 2 Sb at 2.19 and 2.81 Å"}, "shortest_distances_of_other_pairs_Å": {"Mg–Mg": 3.26, "Mg–Sb": 3.71}, "lowest_mixture_of_other_formulas": [{"formula": "SbF3", "space_group": "Ama2", "share_of_atoms": 0.571, "formation_energy_eV_per_atom": -2.482, "structure_is_from": "the Materials Project"}, {"formula": "MgF2", "space_group": "P4_2/mnm", "share_of_atoms": 0.429, "formation_energy_eV_per_atom": -3.835, "structure_is_from": "the Materials Project"}], "energy_above_that_mixture_meV_per_atom": 39}, "notes_on_the_results": {"notes": ["Through its 6 F, Mg shares an edge with 1 Mg, and corners with 7 Sb. Through its 6 F, Sb shares corners with 7 Mg and 2 Sb (Sb–F–Sb 108°).", "Learned potentials relaxed some other structures of this formula and put them higher, and DFT didn't calculate them, so one may still be lower. The nearest are in space groups Cc, Pbcm and C2/c, and are estimated to lie about 40, 80 and 145 meV per atom higher.", "No moments survive from a start with parallel spins.", "The band gap is direct, at the zone-boundary point k = (0.5, 0, 0). The valence bands are as high at a point near k = (0.42, 0, −0.03), to within 0.01 eV. Here k is in the reciprocal axes of the conventional cell."]}, "run_times": {"relaxation_and_ground_state": ["The learned potential PET-MAD, first guess at the structure, which DFT may not use (28 atoms): 13 s on 4 vCPUs (Intel Xeon).", "r²SCAN single point, 3 runs (28 atoms): from 8 s (20 k-points) to 38 s (120 k-points) on 4 vCPUs, summing to 80 s.", "r²SCAN relaxation (28 atoms, 24 k-points, 6 steps): 7 s on 16 vCPUs (AMD EPYC).", "r²SCAN single point with band energies, 2 runs (28 atoms, 24 k-points): 16 s (bands at 15 k-points) and 26 s (bands at 78 k-points) on 4 vCPUs.", "r²SCAN+SOC single point with band energies (28 atoms, 20 k-points, bands at 14 k-points): 59 s on 4 vCPUs (Intel Xeon 6975P-C).", "Together these used 15 vCPU-minutes."]}}